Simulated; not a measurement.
{"formula": "Ba2Si", "space_group": "Pnma", "property": "point defect", "of": {"defect": "N on Si's site"}, "method": {"name": "DD-RSH-CAM supercell at one k-point, with the atoms held where r²SCAN left them after a search in PBEsol, and corrected for its size", "program": "VASP 6.6.1, with our DFT code for the band gap and the permittivities, and pydefect 0.10.1 for the correction", "known_error": "Seventeen donors' levels were 0.19 eV from measured ones on average, but the six deeper than 0.1 eV were 0.4 off and the worst 1.7."}, "notes": ["Charges from +1 to −3 were calculated, in a supercell of 48 atoms whose images lie 13.2 Å apart. There, at one mean-value k-point, away from Γ, VASP relaxed 19 defect structures with PBEsol, and then, with r²SCAN, the best at each charge that the defect held. A relaxation stops, often at its first step in the second functional, once it is predicted to gain under 4 meV more in the first or 8 meV in the second, and that gain is counted. One that runs out of steps may have up to 50 meV left. The size correction (after Kumagai and Oba) uses a static permittivity of 26 to 39 by axis, from our DFT code's perturbation theory with r²SCAN. That functional gives this crystal a direct gap of only 0.16 eV, so the permittivity is a rough one, from a coarse k-mesh that avoids the points of high symmetry.", "A shallow level's depth isn't the hybrid's own, since the model takes its mass and permittivity from the study in r²SCAN."], "caution": "Some of these results are doubtful; see the notes after them.", "values": {"host_band_gap_eV": 0.18, "stable_charges": [1, 0], "further_charges_may_be_stable": true, "transition_levels": [{"charges": "+1/0", "above_valence_band_eV": 0.18, "below_conduction_band_eV": 0.0, "kind": "shallow donor"}]}, "structure": {"cell": {"a": 8.465, "b": 5.411, "c": 10.121}, "sites": [["Ba", "4c", 0.0189, 0.25, 0.1715], ["Ba", "4c", 0.1464, 0.25, 0.5835], ["Si", "4c", 0.2492, 0.25, 0.9003]], "relaxed_in": "r²SCAN", "starting_structure": "a calculated one from the Materials Project"}, "ground_state": {"method": "r²SCAN", "program": "our DFT code", "energy_above_hull_meV_per_atom": 0, "magnetic_order": "none"}, "notes_on_the_results": {"notes": ["Those differ slightly, which adds to the error of any difference between the runs, and can by itself fail a check.", "VASP then ran DD-RSH-CAM on three of the defect's structures and on the perfect cell, with the atoms held. Those are the states that were stable in r²SCAN or might become so, and the hybrid hasn't tested any other charge. The valence-band top is the perfect cell's highest level, moved by r²SCAN's step from its k-point to the true top, and the gap of 0.2 eV is DD-RSH-CAM's by our DFT code. DD-RSH-CAM's share of exact exchange falls from 100% at short range to 6% at long range, which is the inverse of the crystal's electronic permittivity, and is half way between at 0.4 Å.", "As the Fermi level rises through the gap, the defect's charge goes from +1 to 0. (+1/0) is shallow: no deeper state of its electron was found, and a hydrogen-like model with a calculated band mass of 0.27 free-electron masses binds it by under 0.01 eV. No negative state was found to be stable in the gap (though the crossing (+1/−1) lies only 0.22 eV inside the conduction band).", "Counting from the valence-band top, the study from r²SCAN's energies, in HSE06's gap of 0.3 eV, has (+1/0) shallow, under 0.01 eV from the conduction-band bottom by a hydrogen-like model.", "At a charge of +1, it has 5 Ba at 2.61 to 2.71 Å, where Si had 7 Ba at 3.32 to 3.60 Å (of which 3 Ba are now 5.26 Å away), and lies 2.1 Å off the site.", "At a charge of −1 the extra electrons spread widely from each of the search's usual starting structures that settled in PBEsol, whose conduction band lies too low. So four distorted starting structures were relaxed again at a k-point where that band lies 0.26 eV higher. The lowest structure that kept those electrons localised gave no such state back at the usual k-point, with its atoms held. A DX centre isn't ruled out.", "At a charge of +1 it has moved so far that it is really an interstitial beside a vacancy. Only the nearest neighbours are listed, so longer bonds may be left out.", "The remaining notes are on the crystal's structure and ground state.", "In r²SCAN, a gap as narrow as this crystal's is often half the real one, or less."]}, "run_times": {"this_property": ["Our DFT code, r²SCAN DFPT permittivity and Born charges with their ground state (12 atoms, 90 k-points, further k-points of its own for the field's response): 3.1 min on 16 vCPUs (Intel Xeon).", "Our DFT code, RPA@r²SCAN dielectric matrix at one q-point with its ground state (12 atoms, 2 k-points, 1,934 empty bands, 150 eV screening cutoff): 4.4 min on 16 vCPUs (Intel Xeon).", "Our DFT code, DD-RSH-CAM single point (12 atoms, 32 k-points): 52 s on 32 vCPUs (AMD EPYC).", "Our DFT code, DD-RSH-CAM's screened stand-in single point with band energies, 2 runs (12 atoms, 32 k-points): 72 s (bands at 4 k-points) and 80 s (bands at 2 k-points) on 32 vCPUs (AMD EPYC).", "Our DFT code, r²SCAN single point, 2 runs (12 atoms): 10 s (24 k-points) and 18 s (90 k-points) on 4 vCPUs (Intel Xeon).", "Our DFT code, HSE06 single point with band energies, 2 runs (12 atoms, 32 k-points): 69 s (bands at 2 k-points) and 92 s (bands at 4 k-points) on 32 vCPUs (Intel Xeon).", "Our DFT code, r²SCAN single point with band energies (12 atoms, 54 k-points, bands at 4 k-points): 15 s on 4 vCPUs (Intel Xeon).", "Our DFT code, r²SCAN DFPT permittivity and Born charges with their ground state (12 atoms, 24 k-points): 3.1 min on 16 vCPUs (Intel Xeon).", "Our DFT code, r²SCAN DFPT Γ-point phonons with their ground state (12 atoms, 24 k-points): 5.2 min on 16 vCPUs (Intel Xeon).", "pydefect, finite-size charge corrections, 22 runs: 2 to 3 s each on 4 vCPUs, summing to 48 s.", "Its runs, timed or not, include those on the perfect crystal, and the semilocal search for the defect's structures."]}}